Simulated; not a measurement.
{"formula": "Co2NiRh3", "space_group": "Cmmm", "property": "Bader charges", "method": {"name": "r²SCAN, with Bader's analysis of the density", "program": "our DFT code", "known_error": "In our tests on over 100 crystals, our DFT code's and VASP's mean charges of an element differed by 0.01 e in the median, and by about 0.3 e at most, in perchlorates, where our DFT code's match a calculation with all the electrons."}, "notes": ["Sites are numbered by element in the order of the structure's list, and are given only where an element's atoms differ by 0.05 e or more.", "A Bader charge is not an oxidation state: in a salt it's usually smaller, and in an alloy it also counts how the atoms share the space.", "Our own script averages the atoms' charges, and gives any maximum of the density on a bond between two like atoms of a non-metal or metalloid to those atoms.", "Electrons between the atoms, as in an electride, count as an atom's unless the density has a maximum there.", "The remaining notes are on the crystal's structure and ground state.", "r²SCAN puts the magnetic metals Cr, Fe and Co too low in energy beside many of their compounds, so one that has been made can seem unstable, most of all where that element is among its competing phases.", "r²SCAN can give a metal moments that are too large, or that the real one lacks, and can choose the wrong order."], "caution": "The crystal's structure or ground state is in some doubt; see the notes after the results.", "structure": {"cell": {"a": 3.774, "b": 11.286, "c": 7.103}, "sites": [["Co", "2a", 0, 0, 0], ["Co", "2d", 0, 0, 0.5], ["Co", "4i", 0, 0.334, 0], ["Ni", "4j", 0, 0.3324, 0.5], ["Rh", "4l", 0, 0.5, 0.2509], ["Rh", "8n", 0, 0.1667, 0.2504]], "relaxed_in": "r²SCAN", "starting_structure": "a calculated one from the Alexandria database"}, "values": {"mean_charges_e": {"Co": 0.39, "Ni": 0.16, "Rh": -0.31}, "charges_of_unlike_sites_e": {"Co1": 0.38, "Co2": 0.44, "Co3": 0.37}, "mean_basin_volumes_Å3": {"Co": 10.4, "Ni": 10.6, "Rh": 14.8}}, "ground_state": {"method": "r²SCAN", "program": "our DFT code", "energy_above_hull_meV_per_atom": 42, "magnetic_order": "ferromagnetic"}, "notes_on_the_results": {"notes": ["The remaining notes are on the crystal's structure and ground state.", "The ground state leaves out spin–orbit coupling, which is strong on Rh, and can change or remove the moments, and with them the order and any gap."]}, "run_times": {"this_property": ["Our DFT code, r²SCAN single point with Bader charges (12 atoms, 600 k-points, spin-polarised): 37 s on 16 vCPUs (AMD EPYC)."]}}